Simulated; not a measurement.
{"material": "amorphous SiO₂/largely crystalline HfO₂ with an oxide layer of 50% Ga and 50% Mo", "family": "dipole layers between amorphous silica and largely crystalline hafnia", "design": {"dopant": "Ga", "codopant": "Mo", "share": 50}, "added_cations_1e14_per_cm2": {"Ga": 3.63, "Mo": 3.63}, "method": "Learned potentials made this structure. NEP89 quenched the two films, and PET-MAD relaxed them, and then, with every mass set to 25 u, melted the middle of the stack at 5000 K, held it at 3200 K for 4.5 ps, cooled it to 1400 K in 9 ps and then to 100 K, and relaxed it. r²SCAN at 500 eV (PAW, Γ point, dipole correction) then relaxed it for up to 12 steps, towards 0.12 eV/Å. Atoms tagged 0 stayed where the potentials put them, and those tagged 2 moved as one body. The undoped stacks' and crystalline oxides' values were calculated beforehand in the DFT code, with the same PAW files. A threshold shift is the vacuum step of a blank, which is the same stack with a layer of HfO₂, less this stack's.", "check_against_measurements": "This method missed its check: for six elements, differences between mean shifts were 0.32 V off, where 0.25 was allowed and predicting no change gives 0.44. That supports a large change's direction, and not its size. The other quantities are unchecked. No measured shift was compared for Ga. No measured shift was compared for Mo.", "limits": "There is no silicon channel, gate metal or fixed charge, and the layer was put at the interface by hand. The potentials have no explicit long-range electrostatics. PET-MAD's energies favour large dipoles more than r²SCAN's do, so it probably exaggerates differences between layers. The slab's free faces can set its gap. The melt's height is fixed by an assumed volume for each oxide, which the added thickness mostly repeats.", "note": "This is one small glass. Its step scatters from glass to glass by 0.6 to 1.2 V, depending on the layer, so only the mean of many is a prediction. A state's shares are as the DFT code divides it among the atoms, and another division would give other shares.", "zero_of_the_shifts": "The blank only adds HfO₂ to HfO₂, which should shift nothing, yet its vacuum step lies 0.26 ± 0.05 V from that of the stack with no layer, for an unknown cause. So the zero of these shifts is unsure by about that much, and those from the blank were mostly more negative than the measured ones.", "threshold_shift_of_all_cells_V": {"mean": -0.004, "standard_error": 0.075, "cells": 128, "mean_from_the_stack_with_no_layer": 0.261}, "r2SCAN": {"vacuum_step_hafnia_less_silica_eV": -0.01, "slab_gap_eV": 1.432, "highest_filled_state_shares": {"O": 0.95, "Si": 0.0, "Hf": 0.05, "Mo": 0.0, "Ga": 0.0}, "lowest_empty_state_shares": {"O": 0.37, "Si": 0.01, "Hf": 0.01, "Mo": 0.61, "Ga": 0.01}, "threshold_shift_V": -1.515, "largest_force_left_eV_per_angstrom": 0.08, "dopants": {"Ga": {"effective_coordination_number": 4.09, "oxygen_bond_angstrom": 1.881, "share_of_its_oxygens_on_Si": 0.31, "share_of_its_oxygens_on_Hf": 0.44}, "Mo": {"effective_coordination_number": 4.02, "oxygen_bond_angstrom": 1.793, "share_of_its_oxygens_on_Si": 0.06, "share_of_its_oxygens_on_Hf": 0.44}}, "Si_O_Si_bridges": 44, "oxygens_on_one_Si": 8, "O_O_bonds": 0}, "structure_from_the_learned_potentials": {"cell_angstrom": [10.5, 10.5, 30.0], "elements": "O Si Si O O O Si O O O O Si O Si Si O Si Si O O O Si Si O O O O O O O O O Si O O O Si Si O O O Si O O O O Si O Si O Si O O O O Si O O Si Si O O Si Si O O Si O Si O O O Hf O O Hf O O Hf O O O Hf Hf Hf O O Hf O O Hf O O Hf O O O Hf O O O O O O Hf Hf O O O O O O O O O O O Hf Hf O O O O O O Hf Hf O O Hf O O Hf Hf Hf O O O O Hf O Hf Hf Hf O O O O O O O O O Mo Mo O O O Ga O Mo Mo Ga O Ga Ga O O O O", "tags": "11011110011110101111101110110111100101000000001100000110011111001001000012212211222112212211122211111112211121121222122111212212221122222111122111111111111111111111111111", "positions_angstrom": [[1.471, 2.43, 9.812], [1.62, 8.015, 9.548], [0.545, 3.571, 9.021], [3.273, 2.648, 11.71], [10.233, 4.295, 10.221], [8.471, 3.741, 12.227], [4.796, 2.054, 11.671], [4.433, 6.752, 5.434], [5.133, 9.379, 5.93], [10.143, 10.178, 10.838], [4.831, 5.487, 9.655], [5.793, 5.489, 14.4], [0.462, 2.815, 12.174], [8.955, 9.348, 7.07], [5.11, 9.687, 12.36], [5.259, 4.156, 5.49], [9.424, 7.213, 11.053], [7.95, 8.577, 13.318], [8.84, 9.738, 14.032], [5.224, 1.614, 10.176], [6.531, 5.426, 12.901], [8.358, 6.497, 8.324], [1.01, 9.726, 11.581], [4.954, 0.786, 12.643], [1.732, 0.623, 12.127], [4.256, 7.725, 7.871], [8.575, 6.472, 9.923], [10.148, 6.398, 12.255], [6.817, 6.023, 8.248], [3.527, 9.551, 15.947], [8.504, 8.303, 11.785], [4.834, 4.188, 14.458], [5.848, 0.192, 9.679], [9.848, 2.943, 8.046], [9.446, 10.3, 8.284], [1.955, 7.36, 15.21], [4.066, 5.213, 5.868], [1.758, 2.172, 11.432], [5.896, 3.523, 7.9], [5.955, 1.586, 5.975], [10.474, 4.151, 5.757], [6.244, 3.152, 6.354], [1.408, 8.662, 8.107], [2.59, 8.597, 5.867], [10.284, 9.016, 6.145], [8.441, 7.936, 7.644], [6.932, 4.208, 11.912], [9.143, 1.907, 10.366], [6.064, 0.06, 6.588], [7.864, 3.404, 6.168], [1.165, 8.214, 6.574], [2.559, 4.74, 5.42], [1.379, 4.453, 7.923], [7.462, 0.044, 9.886], [1.001, 8.813, 12.97], [1.242, 4.994, 6.372], [0.971, 6.608, 6.403], [2.531, 6.686, 9.498], [9.635, 3.177, 11.279], [9.059, 0.366, 9.803], [5.218, 9.562, 10.71], [6.951, 4.283, 10.279], [9.262, 3.897, 6.832], [3.867, 6.323, 8.661], [2.141, 9.164, 10.555], [5.434, 0.229, 8.088], [4.122, 8.143, 6.273], [0.18, 7.69, 10.168], [6.134, 4.733, 8.961], [9.126, 5.378, 7.474], [7.634, 10.082, 6.431], [3.843, 5.244, 7.467], [6.504, 4.561, 17.707], [5.547, 7.751, 22.763], [5.546, 10.474, 22.57], [2.505, 10.219, 14.228], [9.046, 7.75, 22.762], [7.298, 5.264, 24.524], [8.901, 5.456, 20.318], [9.905, 9.648, 19.138], [9.049, 10.474, 22.57], [0.296, 2.824, 24.574], [9.046, 3.972, 24.151], [9.002, 0.623, 20.196], [2.155, 10.06, 17.344], [3.796, 5.265, 24.525], [9.044, 2.5, 22.762], [1.858, 5.094, 20.522], [3.796, 8.073, 24.577], [7.296, 2.823, 24.58], [7.799, 8.307, 18.136], [0.036, 4.338, 20.25], [4.782, 4.899, 18.742], [9.048, 9.221, 24.153], [0.297, 8.073, 24.576], [0.297, 0.015, 24.527], [0.542, 6.772, 20.925], [2.182, 1.178, 20.117], [2.06, 5.67, 13.15], [2.626, 3.286, 19.922], [9.268, 7.058, 19.08], [6.641, 6.663, 18.22], [10.368, 5.849, 14.857], [0.295, 5.265, 24.525], [2.047, 3.971, 24.151], [5.406, 6.571, 20.029], [8.931, 4.849, 17.04], [3.786, 9.156, 13.136], [7.296, 0.014, 24.527], [7.512, 9.659, 19.608], [6.418, 9.1, 13.093], [9.048, 5.224, 22.567], [9.332, 1.994, 18.736], [2.047, 10.474, 22.57], [5.547, 5.225, 22.568], [5.547, 2.5, 22.764], [7.224, 1.236, 20.942], [5.547, 3.971, 24.152], [7.296, 6.636, 23.051], [6.34, 9.087, 16.759], [0.846, 10.146, 15.778], [5.044, 6.91, 14.66], [2.047, 2.499, 22.762], [3.087, 1.503, 14.68], [3.797, 2.824, 24.577], [3.796, 1.384, 23.053], [3.077, 3.658, 17.973], [7.297, 8.073, 24.578], [2.046, 5.225, 22.568], [2.047, 9.221, 24.152], [5.806, 1.107, 15.442], [2.512, 1.426, 18.059], [0.296, 6.635, 23.05], [5.547, 9.221, 24.153], [0.295, 1.385, 23.052], [2.046, 7.751, 22.76], [3.796, 0.015, 24.528], [3.608, 6.307, 20.897], [2.039, 9.736, 19.374], [0.522, 8.117, 19.427], [0.334, 1.237, 20.913], [7.296, 1.385, 23.053], [3.796, 6.636, 23.05], [5.7, 10.375, 20.404], [0.964, 3.506, 17.56], [9.711, 2.318, 15.931], [1.356, 8.047, 17.601], [4.694, 3.1, 16.964], [5.865, 3.067, 12.257], [8.036, 7.229, 14.162], [5.656, 0.692, 18.389], [7.27, 2.577, 17.184], [5.146, 8.528, 19.941], [0.859, 6.702, 13.653], [6.699, 0.888, 16.956], [9.067, 7.961, 16.532], [7.204, 6.536, 20.961], [7.624, 4.343, 19.322], [9.504, 9.622, 15.7], [2.741, 4.939, 16.259], [9.74, 3.183, 17.376], [2.451, 6.59, 16.822], [4.495, 2.571, 15.187], [6.882, 5.325, 15.678], [5.026, 8.264, 15.862], [8.624, 6.272, 15.633], [8.341, 0.057, 16.91], [2.068, 5.748, 18.536], [3.981, 0.994, 20.863], [4.016, 7.253, 17.201]]}, "structure_after_r2SCAN": {"cell_angstrom": [10.5, 10.5, 30.0], "elements": "O Si Si O O O Si O O O O Si O Si Si O Si Si O O O Si Si O O O O O O O O O Si O O O Si Si O O O Si O O O O Si O Si O Si O O O O Si O O Si Si O O Si Si O O Si O Si O O O Hf O O Hf O O Hf O O O Hf Hf Hf O O Hf O O Hf O O Hf O O O Hf O O O O O O Hf Hf O O O O O O O O O O O Hf Hf O O O O O O Hf Hf O O Hf O O Hf Hf Hf O O O O Hf O Hf Hf Hf O O O O O O O O O Mo Mo O O O Ga O Mo Mo Ga O Ga Ga O O O O", "tags": "11011110011110101111101110110111100101000000001100000110011111001001000012212211222112212211122211111112211121121222122111212212221122222111122111111111111111111111111111", "positions_angstrom": [[1.483, 2.441, 9.789], [1.631, 8.016, 9.538], [0.545, 3.571, 9.021], [3.304, 2.728, 11.66], [10.254, 4.314, 10.215], [8.496, 3.792, 12.219], [4.81, 2.093, 11.622], [4.433, 6.752, 5.434], [5.133, 9.379, 5.93], [10.159, 10.223, 10.783], [4.835, 5.488, 9.653], [5.722, 5.557, 14.231], [0.502, 2.854, 12.162], [8.955, 9.348, 7.07], [5.079, 9.7, 12.281], [5.259, 4.156, 5.49], [9.417, 7.257, 11.008], [7.937, 8.646, 13.192], [8.824, 9.824, 13.858], [5.226, 1.659, 10.125], [6.493, 5.478, 12.749], [8.358, 6.497, 8.324], [1.027, 9.778, 11.499], [4.902, 0.796, 12.554], [1.773, 0.666, 12.024], [4.256, 7.725, 7.871], [8.596, 6.448, 9.91], [10.137, 6.464, 12.216], [6.817, 6.023, 8.248], [3.517, 9.669, 15.797], [8.465, 8.367, 11.653], [4.736, 4.28, 14.251], [5.852, 0.231, 9.661], [9.848, 2.943, 8.046], [9.446, 10.3, 8.284], [1.994, 7.58, 14.954], [4.066, 5.213, 5.868], [1.794, 2.224, 11.404], [5.896, 3.523, 7.9], [5.955, 1.586, 5.975], [10.474, 4.151, 5.757], [6.244, 3.152, 6.354], [1.408, 8.662, 8.107], [2.59, 8.597, 5.867], [10.284, 9.016, 6.145], [8.441, 7.936, 7.644], [6.955, 4.213, 11.868], [9.156, 1.943, 10.371], [6.064, 0.06, 6.588], [7.864, 3.404, 6.168], [1.165, 8.214, 6.574], [2.559, 4.74, 5.42], [1.379, 4.453, 7.923], [7.464, 0.113, 9.866], [0.98, 8.875, 12.868], [1.242, 4.994, 6.372], [0.971, 6.608, 6.403], [2.531, 6.68, 9.498], [9.661, 3.206, 11.286], [9.06, 0.41, 9.784], [5.213, 9.579, 10.638], [6.978, 4.252, 10.239], [9.262, 3.897, 6.832], [3.867, 6.323, 8.661], [2.166, 9.188, 10.501], [5.434, 0.229, 8.088], [4.122, 8.143, 6.273], [0.177, 7.724, 10.127], [6.134, 4.733, 8.961], [9.126, 5.378, 7.474], [7.634, 10.082, 6.431], [3.843, 5.244, 7.467], [6.385, 4.655, 17.483], [5.424, 7.998, 22.437], [5.422, 10.721, 22.243], [2.467, 10.248, 14.09], [8.923, 7.997, 22.435], [7.175, 5.511, 24.198], [8.765, 5.604, 20.034], [9.766, 9.783, 18.851], [8.926, 10.721, 22.244], [0.172, 3.07, 24.248], [8.923, 4.218, 23.825], [8.88, 0.776, 19.935], [2.12, 10.226, 17.152], [3.672, 5.512, 24.198], [8.921, 2.747, 22.435], [1.734, 5.263, 20.229], [3.672, 8.32, 24.25], [7.173, 3.07, 24.254], [7.696, 8.443, 17.94], [-0.086, 4.521, 19.908], [4.655, 5.024, 18.48], [8.924, 9.467, 23.827], [0.174, 8.32, 24.25], [0.174, 0.262, 24.201], [0.432, 6.957, 20.623], [2.06, 1.357, 19.881], [2.03, 5.656, 13.075], [2.502, 3.46, 19.656], [9.165, 7.181, 18.792], [6.544, 6.776, 17.931], [10.401, 5.969, 14.824], [0.172, 5.512, 24.198], [1.924, 4.217, 23.825], [5.284, 6.734, 19.736], [8.862, 4.978, 16.853], [3.76, 9.151, 13.025], [7.173, 0.26, 24.201], [7.406, 9.809, 19.402], [6.395, 9.146, 13.015], [8.925, 5.471, 22.241], [9.297, 2.13, 18.431], [1.924, 10.72, 22.244], [5.424, 5.472, 22.242], [5.424, 2.747, 22.438], [7.102, 1.452, 20.602], [5.424, 4.218, 23.825], [7.173, 6.883, 22.725], [6.304, 9.214, 16.516], [0.8, 10.272, 15.601], [4.995, 6.983, 14.494], [1.924, 2.746, 22.436], [3.002, 1.564, 14.51], [3.673, 3.071, 24.251], [3.673, 1.631, 22.726], [2.998, 3.778, 17.709], [7.174, 8.319, 24.252], [1.922, 5.471, 22.242], [1.924, 9.467, 23.826], [5.77, 1.249, 15.17], [2.444, 1.589, 17.829], [0.172, 6.882, 22.724], [5.424, 9.468, 23.827], [0.172, 1.632, 22.725], [1.923, 7.998, 22.434], [3.673, 0.261, 24.202], [3.474, 6.515, 20.57], [1.894, 9.909, 19.138], [0.396, 8.262, 19.115], [0.195, 1.438, 20.615], [7.172, 1.632, 22.727], [3.673, 6.883, 22.724], [5.582, 10.548, 20.113], [0.914, 3.642, 17.218], [9.608, 2.469, 15.631], [1.304, 8.198, 17.328], [4.615, 3.192, 16.73], [5.932, 3.035, 12.233], [8.048, 7.279, 14.001], [5.538, 0.803, 18.09], [7.193, 2.698, 16.966], [5.04, 8.697, 19.598], [0.882, 6.75, 13.579], [6.63, 1.015, 16.699], [8.997, 8.1, 16.353], [7.1, 6.781, 20.633], [7.454, 4.466, 19.119], [9.466, 9.743, 15.535], [2.732, 5.113, 16.01], [9.685, 3.307, 17.093], [2.419, 6.739, 16.608], [4.409, 2.649, 14.967], [6.824, 5.38, 15.475], [4.98, 8.361, 15.672], [8.573, 6.378, 15.514], [8.274, 0.2, 16.679], [1.95, 5.911, 18.255], [3.882, 1.203, 20.549], [3.976, 7.386, 17.046]]}, "run_times": ["melt and quench of 2 cells with the learned potential PET-MAD, 64 runs (170 atoms): 2,516 to 6,238 s each on 4 vCPUs (AMD EPYC, Intel Xeon).", "r²SCAN relaxation, 128 runs (170 atoms): 104 to 777 s each on 16 vCPUs (AMD EPYC, Intel Xeon).", "HSE06 single point, 4 runs (170 atoms): 717 to 987 s each on 16 vCPUs (AMD EPYC, Intel Xeon)."]}